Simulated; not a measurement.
{"formula": "NiCuGaAl", "space_group": "F-43m", "property": "orbital make-up of the electronic states", "method": {"name": "r²SCAN, with Löwdin's projections of the states", "program": "our DFT code", "known_error": "In our tests on 61 crystals, our DFT code and VASP agreed within 0.05 eV on a centre and 1 point on a share nine times in ten, but another choice of orbitals often changes a share by 10 to 60% of itself, and typically moves a centre by 0.1 eV, or by 0.3 for an early metal's d and 0.7 for a metal's p."}, "notes": ["Our DFT code projects the states on free atoms' orbitals, made orthogonal by Löwdin's method, and our own script averages over energy, so counts and shares are approximate.", "A shell's centre is the mean energy of the middle 80% of its filled states, over all its element's atoms, and its marks are the means around their 10% and 90% points. Its count includes its share of the bonds, so a formally empty shell has one too.", "Energies are from the Fermi level, and states are counted down to −12 eV, or −17 for Ga 4s, Ga 4p and Al 3p. A shell may have gaps between its marks, so its centre is a mean and needn't be a level. Weight in a distant band can pull a mark far out, and the centre too.", "Densities of states are of both spins, and are converged to about 5%, except beside narrow peaks and in dips. Those at the Fermi level are averaged over about 0.1 eV, so beside a steep edge they take in its tail.", "The rest of the states lies in shells that aren't named, such as most elements' outer s, or in no orbital, as between the atoms. Most metals' empty p shells aren't projected on, so their neighbours' counts and shares take in part of that weight."], "structure": {"cell": {"a": 5.82}, "sites": [["Ni", "4a", 0, 0, 0], ["Cu", "4b", 0.5, 0.5, 0.5], ["Ga", "4c", 0.25, 0.25, 0.25], ["Al", "4d", 0.75, 0.75, 0.75]], "relaxed_in": "r²SCAN", "starting_structure": "a calculated one from the Alexandria database"}, "values": {"filled_shells": {"Ni 3d": {"electrons_per_atom": 9.0, "centre_eV": -2.32, "lower_mark_eV": -4.0, "upper_mark_eV": -1.2}, "Cu 3d": {"electrons_per_atom": 9.7, "centre_eV": -4.31, "lower_mark_eV": -5.4, "upper_mark_eV": -2.9}, "Ga 4s": {"electrons_per_atom": 1.1, "centre_eV": -8.03, "lower_mark_eV": -10.9, "upper_mark_eV": -3.1}, "Ga 4p": {"electrons_per_atom": 2.6, "centre_eV": -4.68, "lower_mark_eV": -8.6, "upper_mark_eV": -1.0}, "Al 3p": {"electrons_per_atom": 2.4, "centre_eV": -4.89, "lower_mark_eV": -9.7, "upper_mark_eV": -1.1}}, "states_at_the_fermi_level_per_eV_per_atom": 0.22, "mean_states_per_eV_per_atom_in_ranges_from_the_fermi_level": {"−1.5 to 0 eV": 0.44, "−0.3 to 0 eV": 0.25, "0 to 0.3 eV": 0.21, "0 to 1.5 eV": 0.21}, "shares_at_the_fermi_level_percent": {"Ni 3d": 30, "Ga 4p": 26, "Al 3p": 19, "Cu 3d": 7, "Ga 4s": 5, "the rest": 13}, "states_at_the_fermi_level_per_eV_per_atom_of_its_element": {"Ni 3d": 0.26, "Cu 3d": 0.061, "Ga 4s": 0.043, "Ga 4p": 0.23, "Al 3p": 0.17}}, "ground_state": {"method": "r²SCAN", "program": "our DFT code", "energy_above_hull_meV_per_atom": 82, "magnetic_order": "none"}, "notes_on_the_results": {"notes": ["Within 1.5 eV of the Fermi level the density of states, per eV and atom and averaged over about 0.1 eV, is highest (0.78) at the lower end of that range. Within 1.5 eV of the Fermi level it is lowest (0.12) at +0.90 eV."]}, "run_times": {"this_property": ["Our DFT code, r²SCAN single point with density of states (4 atoms, 11×11×11 k-mesh, 20×20×20 k-mesh for the density of states): 17 s on 4 vCPUs (AMD EPYC)."]}}